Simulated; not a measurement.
{"series": "Responses to fields and strains: Hf0.5Zr0.5O2 with 2 X on cation sites, 1 Ce on cation sites and 1 anion vacancy, in a cell of 32 formula units, stress-free", "what_changes": "the element X", "about": "These values are gathered from the members' own records, and the series may have further members that aren't given here. A pair of members is compared in the methods that have both. The methods disagree on it if two put it in opposite orders, each by more than any stated margin, and it's otherwise too close to tell if one is within that margin. Signs are counted likewise. A percentage is null where the mean size is within the margin. Agreement between methods doesn't show that they're right.", "quantities": [{"quantity": "the polar phase's mean static permittivity", "methods_and_checks": ["DFT, for one domain at 0 K, from structures that the learned potential PET-MAD proposed. Each functional has its own relaxations. Against measurements, the static permittivity of stress-free cells in r²SCAN+rVV10 had errors of −31 to +145% (8 values) in HfO2 and its alloys and −11 to +27% (6 values) in ZrO2 and its alloys."], "members": [{"member": "Al", "r²SCAN+rVV10": 24.3, "r²SCAN": 24.9, "PBEsol": 26.0, "LDA": 25.6, "HSE06": 24.3}, {"member": "Y", "r²SCAN+rVV10": 23.6, "r²SCAN": 24.4, "PBEsol": 25.1, "LDA": 23.8, "HSE06": 23.5}, {"member": "La", "r²SCAN+rVV10": 24.9, "r²SCAN": 25.7, "PBEsol": 26.3, "LDA": 24.9, "HSE06": 24.8}, {"member": "Gd", "r²SCAN+rVV10": 23.9, "r²SCAN": 24.6, "PBEsol": 25.3, "LDA": 24.1, "HSE06": 23.8}], "agreement": {"margin": 0.2, "all methods": {"on_each_member's_sign": {"agree": 4, "disagree": 0}, "on_each_pair's_order": {"agree": 4, "disagree": 1, "too_close_to_tell": 1}}, "r²SCAN against r²SCAN+rVV10": {"on_each_member's_sign": {"agree": 4, "disagree": 0}, "on_each_pair's_order": {"agree": 5, "disagree": 0, "too_close_to_tell": 1}, "mean_difference": 0.725, "mean_absolute_difference_as_percent_of_the_mean_size": 3.0, "mean_absolute_difference_in_changes_between_members_as_percent_of_their_mean_size": 16.3}, "PBEsol against r²SCAN+rVV10": {"on_each_member's_sign": {"agree": 4, "disagree": 0}, "on_each_pair's_order": {"agree": 5, "disagree": 0, "too_close_to_tell": 1}, "mean_difference": 1.5, "mean_absolute_difference_as_percent_of_the_mean_size": 6.2, "mean_absolute_difference_in_changes_between_members_as_percent_of_their_mean_size": 23.3}, "LDA against r²SCAN+rVV10": {"on_each_member's_sign": {"agree": 4, "disagree": 0}, "on_each_pair's_order": {"agree": 5, "disagree": 1}, "mean_difference": 0.425, "mean_absolute_difference_as_percent_of_the_mean_size": 1.8, "mean_absolute_difference_in_changes_between_members_as_percent_of_their_mean_size": 90.7}, "HSE06 against r²SCAN+rVV10": {"on_each_member's_sign": {"agree": 4, "disagree": 0}, "on_each_pair's_order": {"agree": 6, "disagree": 0}, "mean_difference": -0.075, "mean_absolute_difference_as_percent_of_the_mean_size": 0.3, "mean_absolute_difference_in_changes_between_members_as_percent_of_their_mean_size": 7.0}}}, {"quantity": "the polar phase's e33, in C/m²", "methods_and_checks": ["DFT, for one domain at 0 K, from structures that the learned potential PET-MAD proposed. Each functional has its own relaxations. Signs are for an axis along the polarisation, as counted from the fluorite structure. This quantity wasn't checked against measurements in HfO2 or ZrO2."], "members": [{"member": "Al", "r²SCAN+rVV10": -1.74, "r²SCAN": -1.55, "PBEsol": -1.73, "LDA": -2.13, "HSE06": -1.48}, {"member": "Y", "r²SCAN+rVV10": -1.39, "r²SCAN": -1.23, "PBEsol": -1.29, "LDA": -1.47, "HSE06": -1.15}, {"member": "La", "r²SCAN+rVV10": -1.52, "r²SCAN": -1.37, "PBEsol": -1.39, "LDA": -1.55, "HSE06": -1.33}, {"member": "Gd", "r²SCAN+rVV10": -1.43, "r²SCAN": -1.27, "PBEsol": -1.31, "LDA": -1.5, "HSE06": -1.19}], "agreement": {"margin": 0.015, "all methods": {"on_each_member's_sign": {"agree": 4, "disagree": 0}, "on_each_pair's_order": {"agree": 6, "disagree": 0}}, "r²SCAN against r²SCAN+rVV10": {"on_each_member's_sign": {"agree": 4, "disagree": 0}, "on_each_pair's_order": {"agree": 6, "disagree": 0}, "mean_difference": 0.165, "mean_absolute_difference_as_percent_of_the_mean_size": 10.9, "mean_absolute_difference_in_changes_between_members_as_percent_of_their_mean_size": 10.5}, "PBEsol against r²SCAN+rVV10": {"on_each_member's_sign": {"agree": 4, "disagree": 0}, "on_each_pair's_order": {"agree": 6, "disagree": 0}, "mean_difference": 0.09, "mean_absolute_difference_as_percent_of_the_mean_size": 5.9, "mean_absolute_difference_in_changes_between_members_as_percent_of_their_mean_size": 33.3}, "LDA against r²SCAN+rVV10": {"on_each_member's_sign": {"agree": 4, "disagree": 0}, "on_each_pair's_order": {"agree": 6, "disagree": 0}, "mean_difference": -0.143, "mean_absolute_difference_as_percent_of_the_mean_size": 9.4, "mean_absolute_difference_in_changes_between_members_as_percent_of_their_mean_size": 95.6}, "HSE06 against r²SCAN+rVV10": {"on_each_member's_sign": {"agree": 4, "disagree": 0}, "on_each_pair's_order": {"agree": 6, "disagree": 0}, "mean_difference": 0.232, "mean_absolute_difference_as_percent_of_the_mean_size": 15.3, "mean_absolute_difference_in_changes_between_members_as_percent_of_their_mean_size": 18.4}}}, {"quantity": "the polar phase's d33 with its plane clamped, in pm/V", "methods_and_checks": ["DFT, for one domain at 0 K, from structures that the learned potential PET-MAD proposed. Each functional has its own relaxations. Signs are for an axis along the polarisation, as counted from the fluorite structure. This quantity wasn't checked against measurements in HfO2 or ZrO2."], "members": [{"member": "Al", "r²SCAN+rVV10": -4.72, "r²SCAN": -4.14, "PBEsol": -4.95, "LDA": -6.16, "HSE06": -3.83}, {"member": "Y", "r²SCAN+rVV10": -3.76, "r²SCAN": -3.29, "PBEsol": -3.57, "LDA": -3.93, "HSE06": -2.98}, {"member": "La", "r²SCAN+rVV10": -4.27, "r²SCAN": -3.85, "PBEsol": -4.01, "LDA": -4.25, "HSE06": -3.6}, {"member": "Gd", "r²SCAN+rVV10": -3.9, "r²SCAN": -3.44, "PBEsol": -3.68, "LDA": -4.03, "HSE06": -3.11}], "agreement": {"margin": 0.05, "all methods": {"on_each_member's_sign": {"agree": 4, "disagree": 0}, "on_each_pair's_order": {"agree": 6, "disagree": 0}}, "r²SCAN against r²SCAN+rVV10": {"on_each_member's_sign": {"agree": 4, "disagree": 0}, "on_each_pair's_order": {"agree": 6, "disagree": 0}, "mean_difference": 0.482, "mean_absolute_difference_as_percent_of_the_mean_size": 11.6, "mean_absolute_difference_in_changes_between_members_as_percent_of_their_mean_size": 15.1}, "PBEsol against r²SCAN+rVV10": {"on_each_member's_sign": {"agree": 4, "disagree": 0}, "on_each_pair's_order": {"agree": 6, "disagree": 0}, "mean_difference": 0.11, "mean_absolute_difference_as_percent_of_the_mean_size": 5.4, "mean_absolute_difference_in_changes_between_members_as_percent_of_their_mean_size": 46.2}, "LDA against r²SCAN+rVV10": {"on_each_member's_sign": {"agree": 4, "disagree": 0}, "on_each_pair's_order": {"agree": 6, "disagree": 0}, "mean_difference": -0.43, "mean_absolute_difference_as_percent_of_the_mean_size": 10.6, "mean_absolute_difference_in_changes_between_members_as_percent_of_their_mean_size": 136.0}, "HSE06 against r²SCAN+rVV10": {"on_each_member's_sign": {"agree": 4, "disagree": 0}, "on_each_pair's_order": {"agree": 6, "disagree": 0}, "mean_difference": 0.782, "mean_absolute_difference_as_percent_of_the_mean_size": 18.8, "mean_absolute_difference_in_changes_between_members_as_percent_of_their_mean_size": 20.6}}}, {"quantity": "the tetragonal phase's mean static permittivity", "methods_and_checks": ["DFT, for one domain at 0 K, from structures that the learned potential PET-MAD proposed. Each functional has its own relaxations. Against measurements, the static permittivity of stress-free cells in r²SCAN+rVV10 had errors of −31 to +145% (8 values) in HfO2 and its alloys and −11 to +27% (6 values) in ZrO2 and its alloys."], "members": [{"member": "Al", "note": "In every method the tetragonal cell has distorted with the cell's own period, and only 47 to 63% of the Hf and Zr that could have eight bonds keep them. That can halve its permittivity. In r²SCAN+rVV10 the tetragonal cell would deform if it were wholly free, so its permittivity is only that of a held cell. The other methods weren't tested for that.", "PBEsol": 35.8, "LDA": 33.1, "HSE06": 35.4}, {"member": "Y", "note": "In r²SCAN the tetragonal cell has distorted with the cell's own period, and only 79% of the Hf and Zr that could have eight bonds keep them. That can halve its permittivity. The other methods are in a less distorted form.", "r²SCAN+rVV10": 42.9, "r²SCAN": 50.3, "PBEsol": 45.9, "LDA": 40.6, "HSE06": 45.0}, {"member": "La", "r²SCAN+rVV10": 42.3, "r²SCAN": 52.8, "PBEsol": 44.6, "LDA": 36.9, "HSE06": 50.9}, {"member": "Gd", "note": "In r²SCAN the tetragonal cell has distorted with the cell's own period, and only 71% of the Hf and Zr that could have eight bonds keep them. That can halve its permittivity. The other methods are in a less distorted form.", "r²SCAN+rVV10": 44.4, "r²SCAN": 45.9, "PBEsol": 47.8, "LDA": 40.5, "HSE06": 47.6}]}, {"quantity": "the monoclinic phase's mean static permittivity", "methods_and_checks": ["DFT, for one domain at 0 K, from structures that the learned potential PET-MAD proposed. Each functional has its own relaxations. Against measurements, the static permittivity of stress-free cells in r²SCAN+rVV10 had errors of −31 to +145% (8 values) in HfO2 and its alloys and −11 to +27% (6 values) in ZrO2 and its alloys."], "members": [{"member": "Al", "r²SCAN+rVV10": 19.1, "r²SCAN": 19.6, "PBEsol": 20.2, "LDA": 19.1, "HSE06": 18.9}, {"member": "Y", "r²SCAN+rVV10": 18.6, "r²SCAN": 19.1, "PBEsol": 19.6, "LDA": 18.5, "HSE06": 18.3}, {"member": "La", "r²SCAN+rVV10": 20.1, "r²SCAN": 20.7, "PBEsol": 21.1, "LDA": 19.8, "HSE06": 20.0}, {"member": "Gd", "r²SCAN+rVV10": 18.8, "r²SCAN": 19.3, "PBEsol": 19.7, "LDA": 18.7, "HSE06": 18.5}], "agreement": {"margin": 0.2, "all methods": {"on_each_member's_sign": {"agree": 4, "disagree": 0}, "on_each_pair's_order": {"agree": 5, "disagree": 0, "too_close_to_tell": 1}}, "r²SCAN against r²SCAN+rVV10": {"on_each_member's_sign": {"agree": 4, "disagree": 0}, "on_each_pair's_order": {"agree": 5, "disagree": 0, "too_close_to_tell": 1}, "mean_difference": 0.525, "mean_absolute_difference_as_percent_of_the_mean_size": 2.7, "mean_absolute_difference_in_changes_between_members_as_percent_of_their_mean_size": 6.2}, "PBEsol against r²SCAN+rVV10": {"on_each_member's_sign": {"agree": 4, "disagree": 0}, "on_each_pair's_order": {"agree": 5, "disagree": 0, "too_close_to_tell": 1}, "mean_difference": 1.0, "mean_absolute_difference_as_percent_of_the_mean_size": 5.2, "mean_absolute_difference_in_changes_between_members_as_percent_of_their_mean_size": 12.5}, "LDA against r²SCAN+rVV10": {"on_each_member's_sign": {"agree": 4, "disagree": 0}, "on_each_pair's_order": {"agree": 5, "disagree": 0, "too_close_to_tell": 1}, "mean_difference": -0.125, "mean_absolute_difference_as_percent_of_the_mean_size": 0.7, "mean_absolute_difference_in_changes_between_members_as_percent_of_their_mean_size": 18.8}, "HSE06 against r²SCAN+rVV10": {"on_each_member's_sign": {"agree": 4, "disagree": 0}, "on_each_pair's_order": {"agree": 5, "disagree": 0, "too_close_to_tell": 1}, "mean_difference": -0.225, "mean_absolute_difference_as_percent_of_the_mean_size": 1.2, "mean_absolute_difference_in_changes_between_members_as_percent_of_their_mean_size": 14.6}}}]}